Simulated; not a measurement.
{"formula": "MgMnPdPt", "space_group": "I-4m2", "property": "orbital make-up of the electronic states", "method": {"name": "r²SCAN, with Löwdin's projections of the states", "program": "our DFT code", "known_error": "In our tests on 61 crystals, our DFT code and VASP agreed within 0.05 eV on a centre and 1 point on a share nine times in ten, but another choice of orbitals often changes a share by 10 to 60% of itself, and typically moves a centre by 0.1 eV, or by 0.3 for an early metal's d and 0.7 for a metal's p."}, "notes": ["Our DFT code projects the states on free atoms' orbitals, made orthogonal by Löwdin's method, and our own script averages over energy, so counts and shares are approximate.", "A shell's centre is the mean energy of the middle 80% of its filled states, over all its element's atoms, and its marks are the means around their 10% and 90% points. Its count includes its share of the bonds, so a formally empty shell has one too.", "Energies are from the Fermi level, and states are counted down to −12 eV. A shell may have gaps between its marks, so its centre is a mean and needn't be a level. Weight in a distant band can pull a mark far out, and the centre too.", "Densities of states are of both spins, and are converged to about 5%, except beside narrow peaks and in dips. Those at the Fermi level are averaged over about 0.1 eV, so beside a steep edge they take in its tail.", "These states are calculated without spin–orbit coupling, which would split Pt 5d.", "The remaining notes are on the crystal's structure and ground state.", "r²SCAN can give a metal moments that are too large, or that the real one lacks, and can choose the wrong order."], "caution": "Some of these results are doubtful; see the notes after them.", "structure": {"cell": {"a": 4.19, "c": 6.917}, "sites": [["Mg", "2a", 0, 0, 0], ["Mn", "2b", 0, 0, 0.5], ["Pd", "2c", 0, 0.5, 0.25], ["Pt", "2d", 0, 0.5, 0.75]], "relaxed_in": "r²SCAN", "starting_structure": "a calculated one from the Open Quantum Materials Database"}, "values": {"filled_shells": {"Mn 3d": {"electrons_per_atom": 5.5, "centre_eV": -3.48, "lower_mark_eV": -5.1, "upper_mark_eV": -1.7}, "Pd 4d": {"electrons_per_atom": 9.5, "centre_eV": -3.46, "lower_mark_eV": -5.1, "upper_mark_eV": -1.9}, "Pt 5d": {"electrons_per_atom": 9.3, "centre_eV": -3.64, "lower_mark_eV": -5.2, "upper_mark_eV": -1.9}}, "states_at_the_fermi_level_per_eV_per_atom": 0.22, "mean_states_per_eV_per_atom_in_ranges_from_the_fermi_level": {"−1.5 to 0 eV": 0.32, "−0.3 to 0 eV": 0.18, "0 to 0.3 eV": 0.27, "0 to 1.5 eV": 0.48}, "shares_at_the_fermi_level_percent": {"Mn 3d": 16, "Pd 4d": 11, "Pt 5d": 10, "the rest": 63}, "states_at_the_fermi_level_per_eV_per_atom_of_its_element": {"Mn 3d": 0.14, "Pd 4d": 0.094, "Pt 5d": 0.084}}, "ground_state": {"method": "r²SCAN", "program": "our DFT code", "energy_above_hull_meV_per_atom": 24, "magnetic_order": "antiferromagnetic"}, "notes_on_the_results": {"notes": ["Within 1.5 eV of the Fermi level the density of states, per eV and atom and averaged over about 0.1 eV, is highest (0.89) at the lower end of that range. Within 1.5 eV of the Fermi level it is lowest (0.15) at −0.30 eV.", "The rest of the states lies in shells that aren't named, such as most elements' outer s, or in no orbital, as between the atoms. At the Fermi level it is so large that the named shells are a poor description. Most metals' empty p shells aren't projected on, so their neighbours' counts and shares take in part of that weight.", "The remaining notes are on the crystal's structure and ground state.", "The crystal's relaxation began in space group F-43m with 4 atoms in the primitive cell, and didn't keep that symmetry.", "Against the structure on which the magnetic orders were first compared, the lowest one's relaxation strains the crystal by up to 10.2%."]}, "run_times": {"this_property": ["Our DFT code, r²SCAN single point with density of states (8 atoms, 405 k-points, 2,560-point k-mesh for the density of states, spin-polarised): 30 s on 16 vCPUs (AMD EPYC)."]}}